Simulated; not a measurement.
{"formula": "AgBiAuTe3", "space_group": "P2_1/m", "property": "electric field gradients and quadrupole couplings", "method": {"name": "r²SCAN+rVV10", "program": "dft", "known_error": "These runs use's own PAW data, which differ from the ground state's."}, "notes": ["Spin–orbit coupling is left out, which can move the gradients at and beside Bi, Au and Te. In our tests it moved some heavy elements' by next to nothing, and Bi's in Bi₂Se₃ by over half."], "caution": "Some of these results are doubtful; see the notes after them.", "values": {"sites": {"Ag": {"Vzz_1e21_V_per_m2": -4.29, "asymmetry": 0.21}, "Bi": {"Vzz_1e21_V_per_m2": -9.05, "asymmetry": 0.27, "Vzz_axis": "towards a neighbouring Au", "isotope": "209Bi", "quadrupole_coupling_size_MHz": 92.3, "highest_NQR_line_MHz": 15.3}, "Au": {"Vzz_1e21_V_per_m2": 27.4, "asymmetry": 0.96, "isotope": "197Au", "quadrupole_coupling_size_MHz": 362, "highest_NQR_line_MHz": 207}, "Te1": {"Vzz_1e21_V_per_m2": -15.3, "asymmetry": 0.17}, "Te2": {"Vzz_1e21_V_per_m2": -26.3, "asymmetry": 0.14}, "Te3": {"Vzz_1e21_V_per_m2": 13.3, "asymmetry": 0.03}}}, "structure": {"cell": {"a": 8.485, "b": 4.387, "c": 9.319, "beta": 98.15}, "sites": [["Ag", "2e", 0.1493, 0.25, 0.1558], ["Bi", "2e", 0.6559, 0.25, 0.1807], ["Au", "2e", 0.5978, 0.25, 0.5069], ["Te", "2e", 0.0906, 0.25, 0.8495], ["Te", "2e", 0.2193, 0.25, 0.462], ["Te", "2e", 0.6143, 0.25, 0.8585]], "relaxed_in": "r²SCAN+rVV10", "starting_structure": "a calculated one from the Alexandria database"}, "ground_state": {"method": "r²SCAN+rVV10", "program": "dft", "energy_above_hull_meV_per_atom": 70, "magnetic_order": "none"}, "notes_on_the_results": {"notes": ["The gradients are for atoms at rest. Vzz is the tensor's principal value of largest size. A coupling is the size of eQVzz/h, for the isotope's tabulated quadrupole moment Q (Stone, IAEA, INDC(NDS)-0833, 2021, and for Bi arXiv:2503.19488). A site's number counts its element's sites in the structure's order.", "At Bi, a coarser mesh of k-points changes the gradient by 7%.", "By Löwdin's projections in the DFT code, Bi's p orbital along the axis of Vzz holds 0.94 electrons, and the two across it 0.89 each on average. These counts move charge from anions to cations, so they compare only between sites with like neighbours, and to about 0.03 electron. In our tests an imbalance of under 0.2 electron followed the gradient poorly.", "The gradient at Au is less sure than the known error says. Those of linear gold(I) were 11 to 38% too small, and those of square-planar gold(III) up to 1.9 mm/s off, most of all where the measured one is near zero.", "At Ag, Au, Te1, Te2 and Te3, a coarser mesh of k-points may change the gradient by up to a quarter, or by 0.04 × 10²¹ V/m² where it is small.", "Where the asymmetry is near 1, Vzz's sign and axis say little."]}, "run_times": {"this_property": ["r²SCAN+rVV10 single point with electric field gradients (12 atoms, 560 k-points): 45 s on 16 vCPUs (Intel Xeon).", "r²SCAN+rVV10 single point with electric field gradients on a coarser k-mesh as a check (12 atoms, 252 k-points): 86 s on 4 vCPUs (Intel Xeon).", "r²SCAN+rVV10 single point (12 atoms, 252 k-points): 57 s on 16 vCPUs (Intel Xeon).", "Together these used 33 vCPU-minutes."]}}